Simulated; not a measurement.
{"fragment": "SiH3SiH", "formula": "Si2H4", "face": "δ-Ni₂Si(100)", "about": "Part of a network of reactions for the thermal atomic layer deposition of Ni2Si on itself. The slab was cut from the crystal at rev-vdW-DF2's lattice (a = 5.016, b = 3.715, c = 7.040 Å), and is 6.9 Å thick, with its lowest 44% of atoms held and Ni outermost. In rev-vdW-DF2 it had the lowest surface energy, by only 1 to 3%, of 57 endings of 9 low-index faces that aren't polar, each in its smallest cell, at chemical potentials midway between those of the film's equilibria with its two neighbouring solids. In rev-vdW-DF2's tests of this slab with Cl, CO and an adatom, a finer k-mesh than the energies' moved an energy of adsorption by up to 0.007 eV (0.5%), a wider cell (where the site was the same) by 0.009 eV (0.7%), and more held layers by 0.07 eV (5.0%), where the percentages are of those energies' mean size. The film is taken to be this form of the crystal, though it may grow in another, or be amorphous.", "method": "Plane-wave PAW DFT. rev-vdW-DF2 made the structures and vibrations, from starts that learned potentials proposed, and r²SCAN+rVV10, optB88-vdW and RPBE are single points on those structures. optB88-vdW is close kin to rev-vdW-DF2, so their agreement shows little, and RPBE has no dispersion, so it binds large fragments too weakly. A star marks what is adsorbed. Each fragment is alone in its cell on a clean face, where a film that grows is crowded and rough. Energies are electronic, with no zero-point energy unless they say so. The slab is Ni48Si24, with its lowest 32 atoms held, in a cell of 1.05 nm² by 22.5 Å, with a dipole correction. Its k-mesh is 2×2 shifted for structures and 3×3 for energies, which are extrapolated from a Gaussian smearing of 0.2 eV. Each energy had a search for lower electronic states. rev-vdW-DF2's also tested for a magnet, and the other methods have spin only where it found one. Free molecules and solids were relaxed in rev-vdW-DF2 too, in cells and meshes of their own, and each method has one cutoff for them and the slab. Atoms count as bonded within 1.22 times the sum of their covalent radii plus 0.1 Å, and hollows of different stacking aren't told apart. Wavenumbers are with the slab held still, so by the reduced mass the stretch of a bond to one of its atoms is too low, by up to about half where that atom is much the lighter.", "search": "The learned potential PET-MAD relaxed 40 starts, which were made by docking it at random sites. It then tried 16 changes to the lowest. Another learned potential relaxed 96 more starts. DFT relaxed 5 of the proposed structures.", "known_errors": ["Against 9 binding energies of H, O and small molecules on Ru, Rh and Ir, derived from measurements, the mean absolute error was 0.33 eV (29% of the mean size) in rev-vdW-DF2, 0.49 (43%) in r²SCAN+rVV10, 0.33 (29%) in optB88-vdW and 0.29 (25%) in RPBE. In rev-vdW-DF2, all of them were too strong. RPBE's error is mostly that of NH₃ and two alkanes, which it binds too weakly or not at all. In rev-vdW-DF2, 7 differences between them of over 0.2 eV (0.61 on average) were 25% off, and 100% had the right sign. So rev-vdW-DF2 missed our pass mark (0.2 eV and 25%, with differences under 50% off and 85% right in sign). Trends between faces are barely tested. No measured case had a halogen, a precursor or a large ligand, or was on Mo or a compound.", "A random 75 early fragments were searched again, about three times as hard and from another seed. In rev-vdW-DF2 that found a state over 0.1 eV lower (3% of a mean formation energy) in 6 of them, by at most 0.8 eV. The larger ones among them had had about 50 to 65 starts on PET-MAD, where later ones have 112."], "first_starts_that_became_something_else_on_PET-MAD": {"SiH3* + SiH*": 3, "SiH2SiH* + H*": 2, "SiH2SiH2*": 1}, "formation_energy_eV": {"reaction": "2 SiH4(g) → SiH3SiH* + 2 H2(g)", "rev-vdW-DF2": -2.32, "r²SCAN+rVV10": -2.69, "optB88-vdW": -1.85, "RPBE": -1.49, "range": "1.20 eV, 57% of their mean size (0.84 eV without RPBE)", "signs": "agree"}, "in_rev-vdW-DF2": {"bonded": "Si to 3 Ni and 3 Si; H to 1 Ni (×3); Si to 3 Ni", "bonds_to_the_slab_Å": {"Si1–Ni(s)": [2.3, 2.31, 2.49], "Si1–Si(s)": [2.65, 2.69, 2.75], "H2–Ni(s)": [1.57], "Si3–Ni(s)": [2.32, 2.32, 2.67], "H4–Ni(s)": [1.55], "H5–Ni(s)": [1.55]}, "own_bonds_Å": {"Si1–H2": 1.79, "Si1–Si3": 2.57, "Si3–H4": 1.76, "Si3–H5": 1.77, "Si3–H6": 1.5}, "bader_charge_e": 0.21, "bader_charges_e": {"Si1": 0.45, "H2": -0.33, "Si3": 1.49, "H4": -0.41, "H5": -0.39, "H6": -0.6}, "work_function_eV": {"clean": 4.95, "with_it": 4.91}, "d_band_centre_of_the_bonded_atoms_when_clean_eV": -1.59, "largest_move_of_a_slab_atom_Å": 0.42, "wavenumbers_cm-1": "166 192 194 226 261 295 365 427 429 577 617 685 927 976 1531 1692 1698 2070", "poses_and_their_eV_above_it_on_the_structures_mesh": [["Si to 3 Ni and 3 Si; H to 1 Ni (×3); Si to 3 Ni", 0.0], ["Si to 3 Ni and 1 Si; Si to 2 Ni and 1 Si; H to 1 Ni (×2)", 0.11], ["Si to 3 Ni and 1 Si; Si to 2 Ni; H to 1 Ni", 0.16], ["Si to 2 Ni and 1 Si; H to 1 Ni (×3); Si to 2 Ni", 0.2], ["Si to 4 Ni and 1 Si; Si to 2 Ni; H to 1 Ni", 0.22]], "structure_Å": "Si1 0.00 0.00 0.61; H2 0.31 -1.66 1.21; Si3 1.76 1.76 1.25; H4 3.49 1.63 1.54; H5 1.53 3.49 1.54; H6 1.59 1.57 2.73; Ni(s) 0.05 -0.11 -1.88; Si(s) -1.62 -1.77 -0.74; Si(s) 2.30 -0.47 -0.70; Si(s) -0.54 2.24 -0.70; Ni(s) 0.66 -2.04 -0.27; Ni(s) -1.97 0.47 -0.49; Ni(s) 1.69 1.72 -1.41; Ni(s) 3.67 1.26 0.04; Ni(s) 1.14 3.65 0.05"}, "run_times": ["a search for a fragment's poses with the learned potential PET-MAD (78 atoms): 138 s on 16 vCPUs (AMD EPYC).", "relaxations with a learned potential, and not DFT (78 atoms): 16 s on one shared H100.", "rev-vdW-DF2 relaxation of a slab, 6 runs (72 to 78 atoms): 23 to 85 s each on 16 vCPUs (AMD EPYC).", "rev-vdW-DF2 single point on a slab, with a search for lower electronic states, 3 runs (72 to 78 atoms): 21 to 310 s each on 16 vCPUs (AMD EPYC).", "r²SCAN+rVV10 single point on a slab, with a search for lower electronic states, 2 runs (72 to 78 atoms): 89 to 122 s each on 16 vCPUs (AMD EPYC).", "optB88-vdW single point on a slab, with a search for lower electronic states, 2 runs (72 to 78 atoms): 32 to 43 s each on 16 vCPUs (AMD EPYC).", "RPBE single point on a slab, with a search for lower electronic states, 2 runs (72 to 78 atoms): 24 to 26 s each on 16 vCPUs (AMD EPYC).", "rev-vdW-DF2 force constants of an adsorbate by finite differences in the DFT code (78 atoms): 355 s on 16 vCPUs (AMD EPYC)."]}